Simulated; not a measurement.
{"material": "amorphous SiO₂/largely crystalline HfO₂ with an oxide layer of 75% V and 25% Tc", "family": "dipole layers between amorphous silica and largely crystalline hafnia", "design": {"dopant": "Tc", "codopant": "V", "share": 75}, "added_cations_1e14_per_cm2": {"Tc": 1.81, "V": 5.44}, "method": "Learned potentials made this structure. NEP89 quenched the two films, and PET-MAD relaxed them, and then, with every mass set to 25 u, melted the middle of the stack at 5000 K, held it at 3200 K for 4.5 ps, cooled it to 1400 K in 9 ps and then to 100 K, and relaxed it. r²SCAN at 500 eV (PAW, Γ point, dipole correction) then relaxed it for up to 12 steps, towards 0.12 eV/Å. Atoms tagged 0 stayed where the potentials put them, and those tagged 2 moved as one body. The undoped stacks' and crystalline oxides' values were calculated beforehand in the DFT code, with the same PAW files. A threshold shift is the vacuum step of a blank, which is the same stack with a layer of HfO₂, less this stack's. In trials with Tc alone, no chain of bonds joined the silica to the hafnia in 8 of 11 cells. The shift of such a cell is that of two separate faces with the oxide between them, and not of a bonded gate stack.", "check_against_measurements": "This method missed its check: for six elements, differences between mean shifts were 0.32 V off, where 0.25 was allowed and predicting no change gives 0.44. That supports a large change's direction, and not its size. The other quantities are unchecked. No measured shift was compared for Tc. No measured shift was compared for V.", "limits": "There is no silicon channel, gate metal or fixed charge, and the layer was put at the interface by hand. The potentials have no explicit long-range electrostatics. PET-MAD's energies favour large dipoles more than r²SCAN's do, so it probably exaggerates differences between layers. The slab's free faces can set its gap. The melt's height is fixed by an assumed volume for each oxide, which the added thickness mostly repeats.", "note": "This is one small glass. Its step scatters from glass to glass by 0.6 to 1.2 V, depending on the layer, so only the mean of many is a prediction. A state's shares are as the DFT code divides it among the atoms, and another division would give other shares.", "zero_of_the_shifts": "The blank only adds HfO₂ to HfO₂, which should shift nothing, yet its vacuum step lies 0.26 ± 0.05 V from that of the stack with no layer, for an unknown cause. So the zero of these shifts is unsure by about that much, and those from the blank were mostly more negative than the measured ones. This layer's mean shift is negative from the blank and positive from the stack with no layer, so the calculation doesn't show which way it moves a threshold.", "r2SCAN": {"vacuum_step_hafnia_less_silica_eV": -1.872, "slab_gap_eV": 2.161, "highest_filled_state_shares": {"O": 0.96, "Si": 0.0, "Hf": 0.02, "V": 0.02, "Tc": 0.0}, "lowest_empty_state_shares": {"O": 0.26, "Si": 0.0, "Hf": 0.03, "V": 0.7, "Tc": 0.01}, "threshold_shift_V": 0.249, "largest_force_left_eV_per_angstrom": 0.987, "dopants": {"Tc": {"effective_coordination_number": 3.94, "oxygen_bond_angstrom": 1.712, "share_of_its_oxygens_on_Si": 0.0, "share_of_its_oxygens_on_Hf": 0.38}, "V": {"effective_coordination_number": 3.82, "oxygen_bond_angstrom": 1.719, "share_of_its_oxygens_on_Si": 0.16, "share_of_its_oxygens_on_Hf": 0.6}}, "Si_O_Si_bridges": 46, "oxygens_on_one_Si": 4, "O_O_bonds": 0}, "structure_from_the_learned_potentials": {"cell_angstrom": [10.5, 10.5, 31.0], "elements": "O Si O Si O O O Si Si Si Si O O O O O O O Si O O O O O O O O Si Si O O O Si Si Si Si O O O O O Si O Si Si O O Si O O O Si Si Si O O Si O O O O O O O O O O Si Si O O Si O O O O Hf O Hf O Hf O O O O O O O Hf O O O O Hf O Hf Hf Hf Hf Hf O O O O O O O O Hf Hf O O O O O O O O Hf Hf O O Hf O Hf O O Hf O Hf O Hf O O Hf O Hf O Hf Hf O Hf O O V O O O O O V O O O Tc O O O O O Tc O O V V O O V O V O O O O", "tags": "111000110111011110001100110111010010110011110001111000000001000001000001122112111111121221121221221122221211112111222112122222222112112122121122111111111111111111111111111111", "positions_angstrom": [[8.233, 5.339, 12.298], [3.362, 1.53, 12.375], [6.556, 2.344, 10.266], [8.991, 2.382, 6.595], [5.299, 9.043, 7.494], [9.316, 6.219, 5.509], [2.413, 0.43, 13.113], [9.098, 1.595, 11.61], [4.609, 7.704, 8.077], [1.785, 5.615, 11.32], [6.317, 2.17, 11.887], [1.881, 9.828, 10.171], [9.418, 9.768, 7.857], [10.38, 0.852, 12.211], [6.912, 5.572, 9.794], [3.083, 2.876, 13.213], [4.355, 5.113, 9.805], [3.86, 3.095, 8.383], [1.38, 1.75, 6.954], [6.755, 5.609, 5.502], [2.062, 9.224, 15.767], [4.928, 7.575, 9.68], [10.026, 8.776, 5.508], [5.055, 3.831, 6.243], [9.468, 3.158, 11.496], [8.805, 1.027, 10.111], [8.08, 2.36, 7.949], [5.486, 6.145, 10.3], [9.5, 4.756, 11.518], [1.826, 7.147, 10.755], [10.437, 7.407, 7.707], [7.688, 1.452, 12.438], [5.292, 5.45, 6.175], [2.692, 6.386, 6.526], [2.546, 0.692, 9.615], [8.342, 5.941, 9.135], [5.699, 6.168, 11.915], [9.539, 5.354, 10.002], [0.071, 2.704, 6.868], [8.96, 0.892, 5.891], [1.984, 4.534, 10.093], [0.842, 10.437, 13.144], [0.404, 5.271, 12.111], [1.131, 8.605, 10.913], [9.948, 10.167, 6.359], [8.339, 5.241, 7.694], [8.464, 3.611, 5.676], [7.531, 1.526, 9.234], [3.626, 0.671, 17.207], [0.895, 8.95, 12.475], [6.154, 3.646, 12.496], [4.161, 2.634, 6.861], [5.199, 0.071, 8.009], [8.218, 5.172, 6.075], [0.951, 0.298, 6.356], [2.693, 2.35, 6.189], [10.4, 7.28, 6.076], [2.547, 5.174, 7.619], [3.906, 0.121, 8.988], [10.207, 8.564, 10.163], [8.208, 7.57, 8.976], [5.4, 6.366, 7.542], [3.919, 6.022, 5.492], [6.625, 0.3, 8.717], [1.715, 1.569, 8.518], [2.818, 1.683, 10.857], [4.995, 1.237, 6.883], [9.597, 8.398, 8.707], [3.162, 4.442, 8.947], [3.12, 7.67, 7.42], [1.366, 6.71, 5.675], [6.682, 5.158, 12.753], [10.471, 0.922, 19.992], [1.797, 9.646, 25.504], [1.798, 6.148, 25.508], [4.617, 10.098, 14.989], [3.844, 4.525, 21.389], [1.796, 2.645, 25.504], [9.018, 6.903, 17.729], [1.502, 4.296, 15.133], [3.824, 0.96, 21.321], [2.797, 6.204, 21.86], [8.039, 8.009, 19.518], [5.369, 6.184, 21.862], [4.979, 1.307, 12.274], [4.202, 4.398, 23.494], [6.52, 9.983, 17.862], [9.452, 4.403, 23.493], [2.948, 7.896, 25.08], [5.214, 0.765, 19.92], [0.113, 9.668, 21.844], [9.456, 7.895, 23.495], [6.641, 1.12, 15.601], [2.945, 0.896, 25.077], [6.723, 0.898, 23.691], [4.008, 7.841, 21.398], [0.362, 9.646, 23.974], [5.613, 6.147, 23.979], [6.602, 9.554, 20.081], [9.348, 7.853, 21.19], [9.449, 0.902, 23.492], [1.477, 4.398, 23.69], [9.488, 9.65, 25.442], [9.486, 2.65, 25.444], [0.297, 6.38, 21.837], [9.49, 6.147, 25.45], [10.233, 5.453, 16.928], [7.936, 2.391, 21.743], [4.025, 6.539, 18.209], [8.915, 4.174, 21.432], [6.727, 4.399, 23.688], [2.752, 2.766, 21.317], [0.048, 2.632, 21.891], [0.154, 10.474, 14.596], [4.198, 0.897, 23.494], [7.049, 6.147, 25.507], [4.239, 9.648, 25.452], [2.684, 7.339, 19.726], [6.568, 2.337, 20.175], [8.194, 0.898, 25.076], [5.346, 9.518, 21.781], [4.239, 6.145, 25.448], [8.198, 7.897, 25.078], [1.482, 7.897, 23.688], [2.945, 4.395, 25.078], [7.046, 2.649, 25.505], [6.729, 7.896, 23.69], [5.609, 2.649, 23.978], [7.048, 9.646, 25.505], [9.116, 0.782, 21.449], [6.725, 5.392, 14.339], [5.61, 9.646, 23.979], [7.783, 0.738, 19.847], [8.228, 6.217, 21.448], [0.36, 2.648, 23.975], [8.074, 9.461, 21.572], [8.196, 4.398, 25.078], [1.474, 0.897, 23.688], [1.053, 2.724, 19.986], [0.362, 6.148, 23.978], [5.204, 2.675, 21.725], [6.704, 6.153, 20.025], [4.204, 7.903, 23.497], [4.236, 2.647, 25.446], [0.384, 9.909, 16.302], [1.272, 3.308, 17.881], [2.358, 0.899, 19.811], [4.681, 5.174, 19.599], [10.084, 8.587, 16.992], [7.794, 7.29, 16.204], [6.323, 6.603, 15.567], [5.332, 7.812, 19.729], [2.746, 9.572, 21.41], [0.908, 0.457, 17.364], [7.224, 0.924, 17.15], [10.483, 6.662, 19.47], [5.468, 7.719, 14.846], [9.886, 3.84, 19.81], [2.854, 5.524, 12.546], [7.677, 5.692, 18.418], [3.665, 9.759, 16.314], [6.763, 2.384, 18.044], [4.178, 8.448, 17.365], [1.207, 4.634, 16.847], [1.41, 6.264, 20.387], [2.424, 5.747, 17.343], [7.077, 4.231, 20.445], [2.852, 4.433, 13.948], [0.673, 8.951, 19.455], [1.237, 10.094, 20.401], [5.396, 6.01, 16.954], [8.896, 0.709, 16.976], [1.978, 4.707, 20.048], [4.114, 4.799, 14.803]]}, "structure_after_r2SCAN": {"cell_angstrom": [10.5, 10.5, 31.0], "elements": "O Si O Si O O O Si Si Si Si O O O O O O O Si O O O O O O O O Si Si O O O Si Si Si Si O O O O O Si O Si Si O O Si O O O Si Si Si O O Si O O O O O O O O O O Si Si O O Si O O O O Hf O Hf O Hf O O O O O O O Hf O O O O Hf O Hf Hf Hf Hf Hf O O O O O O O O Hf Hf O O O O O O O O Hf Hf O O Hf O Hf O O Hf O Hf O Hf O O Hf O Hf O Hf Hf O Hf O O V O O O O O V O O O Tc O O O O O Tc O O V V O O V O V O O O O", "tags": "111000110111011110001100110111010010110011110001111000000001000001000001122112111111121221121221221122221211112111222112122222222112112122121122111111111111111111111111111111", "positions_angstrom": [[8.335, 5.415, 12.257], [3.4, 1.615, 12.347], [6.594, 2.388, 10.282], [8.991, 2.382, 6.595], [5.299, 9.043, 7.494], [9.316, 6.219, 5.509], [2.475, 0.481, 13.06], [9.149, 1.632, 11.584], [4.609, 7.704, 8.077], [1.839, 5.659, 11.282], [6.392, 2.262, 11.912], [1.871, 9.87, 10.162], [9.418, 9.768, 7.857], [10.438, 0.874, 12.155], [6.918, 5.554, 9.79], [3.013, 2.958, 13.162], [4.36, 5.105, 9.821], [3.86, 3.095, 8.383], [1.38, 1.75, 6.954], [6.755, 5.609, 5.502], [2.083, 9.585, 16.045], [4.93, 7.568, 9.679], [10.026, 8.776, 5.508], [5.055, 3.831, 6.243], [9.536, 3.193, 11.483], [8.819, 1.051, 10.1], [8.08, 2.36, 7.949], [5.499, 6.144, 10.295], [9.584, 4.792, 11.484], [1.861, 7.178, 10.693], [10.437, 7.407, 7.707], [7.753, 1.508, 12.439], [5.292, 5.45, 6.175], [2.692, 6.386, 6.526], [2.561, 0.716, 9.61], [8.342, 5.941, 9.135], [5.759, 6.209, 11.906], [9.575, 5.372, 9.968], [0.071, 2.704, 6.868], [8.96, 0.892, 5.891], [1.99, 4.54, 10.09], [0.922, 10.468, 13.069], [0.479, 5.313, 12.098], [1.15, 8.623, 10.88], [9.948, 10.167, 6.359], [8.339, 5.241, 7.694], [8.464, 3.611, 5.676], [7.53, 1.534, 9.233], [3.818, 1.142, 16.96], [0.959, 8.966, 12.448], [6.316, 3.731, 12.574], [4.161, 2.634, 6.861], [5.199, 0.071, 8.009], [8.218, 5.172, 6.075], [0.951, 0.298, 6.356], [2.693, 2.35, 6.189], [10.4, 7.28, 6.076], [2.547, 5.174, 7.619], [3.906, 0.121, 8.988], [10.214, 8.566, 10.161], [8.208, 7.57, 8.976], [5.4, 6.366, 7.542], [3.919, 6.022, 5.492], [6.625, 0.3, 8.717], [1.715, 1.569, 8.518], [2.874, 1.73, 10.823], [4.995, 1.237, 6.883], [9.597, 8.398, 8.707], [3.162, 4.442, 8.947], [3.12, 7.67, 7.42], [1.366, 6.71, 5.675], [6.797, 5.273, 12.756], [11.293, 1.366, 19.855], [2.586, 10.041, 25.464], [2.588, 6.543, 25.469], [4.505, 10.14, 14.832], [4.622, 5.01, 21.354], [2.585, 3.041, 25.465], [9.726, 7.412, 17.769], [1.907, 4.668, 15.19], [4.595, 1.48, 21.32], [3.525, 6.666, 21.858], [8.709, 8.399, 19.627], [6.108, 6.587, 21.827], [5.022, 1.458, 12.304], [4.992, 4.794, 23.455], [7.09, 10.349, 17.862], [10.241, 4.799, 23.454], [3.737, 8.292, 25.04], [5.997, 1.182, 19.965], [0.95, 9.979, 21.597], [10.245, 8.291, 23.456], [6.445, 1.42, 15.668], [3.734, 1.292, 25.037], [7.512, 1.294, 23.652], [4.769, 8.321, 21.368], [1.151, 10.041, 23.935], [6.402, 6.543, 23.939], [7.384, 9.974, 20.115], [10.053, 8.231, 21.274], [10.238, 1.298, 23.452], [2.266, 4.794, 23.65], [10.278, 10.045, 25.403], [10.276, 3.046, 25.405], [1.01, 6.649, 21.845], [10.279, 6.543, 25.411], [11.12, 6.056, 17.216], [8.735, 2.774, 21.681], [4.8, 7.026, 18.167], [9.67, 4.594, 21.422], [7.516, 4.794, 23.649], [3.509, 3.297, 21.335], [0.819, 3.01, 21.843], [0.261, 10.493, 14.532], [4.988, 1.293, 23.455], [7.839, 6.543, 25.468], [5.029, 10.044, 25.413], [3.448, 7.78, 19.752], [7.367, 2.74, 20.146], [8.983, 1.294, 25.037], [6.158, 9.887, 21.789], [5.029, 6.541, 25.408], [8.988, 8.292, 25.039], [2.271, 8.292, 23.649], [3.734, 4.791, 25.039], [7.835, 3.045, 25.466], [7.519, 8.292, 23.651], [6.398, 3.044, 23.939], [7.837, 10.042, 25.466], [9.961, 1.17, 21.357], [6.936, 5.724, 14.301], [6.399, 10.042, 23.94], [8.581, 1.13, 19.788], [8.926, 6.582, 21.492], [1.149, 3.044, 23.936], [8.858, 9.921, 21.61], [8.986, 4.794, 25.038], [2.263, 1.292, 23.648], [1.823, 3.215, 19.979], [1.151, 6.544, 23.939], [5.993, 3.126, 21.687], [7.444, 6.574, 20.032], [4.994, 8.299, 23.458], [5.025, 3.043, 25.407], [0.378, 10.54, 16.31], [2.04, 3.738, 17.908], [3.21, 1.503, 19.768], [5.441, 5.619, 19.55], [10.23, 9.432, 17.462], [8.827, 7.441, 15.985], [7.191, 7.113, 15.418], [6.057, 8.25, 19.698], [3.586, 10.083, 21.306], [1.046, 1.328, 16.954], [7.49, 1.279, 16.973], [11.254, 7.524, 19.635], [6.644, 8.417, 14.724], [10.69, 4.392, 19.819], [2.979, 5.618, 12.453], [8.353, 6.206, 18.361], [3.746, 10.102, 16.314], [7.296, 2.707, 17.972], [4.49, 8.949, 17.406], [1.964, 5.079, 16.905], [2.17, 6.752, 20.427], [3.33, 6.063, 17.245], [7.882, 4.628, 20.334], [3.091, 4.551, 13.861], [2.129, 9.733, 18.864], [2.155, 10.608, 20.16], [6.155, 6.799, 16.814], [9.078, 1.126, 16.327], [2.71, 5.231, 19.955], [4.487, 4.779, 14.535]]}, "run_times": ["melt and quench of 2 cells with the learned potential PET-MAD, 64 runs (174 atoms): 2,580 to 5,944 s each on 4 vCPUs (AMD EPYC, Intel Xeon).", "r²SCAN relaxation, 127 runs (174 atoms): 127 to 1,290 s each on 16 vCPUs (AMD EPYC, Intel Xeon).", "HSE06 single point, 4 runs (174 atoms): 1,443 to 2,003 s each on 16 vCPUs (Intel Xeon)."]}